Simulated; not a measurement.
{"formula": "Bi2Te3", "space_group": "R-3m", "property": "lattice thermal conductivity", "of": {"temperature_K": 600}, "method": {"name": "the phonons' Boltzmann equation with three-phonon, four-phonon and isotope scattering, and wave-like tunnelling between branches, on forces from r²SCAN+rVV10", "program": "The DFT code, phono3py 4.13 and FourPhonon 1.3, with our own scripts for the force constants", "known_error": "In our tests near 300 K, some in PBEsol, crystals that were too anharmonic for this method or had imaginary modes came out at 0.3 to 4 times the measured value."}, "notes": ["Wavevectors q are in the reciprocal axes of the conventional cell.", "The vibrations are calculated without spin–orbit coupling, which can shift them with such heavy atoms.", "The remaining notes are on the crystal's structure and ground state.", "The ground state's two gaps alone don't show whether spin–orbit coupling has inverted the bands.", "Without spin–orbit coupling, the gap in r²SCAN+rVV10 of a compound of Pb, Bi or Po can be far wider than the real one, as it is in PbTe and Bi₂Te₃.", "With spin–orbit coupling a gap in r²SCAN+rVV10 is usually too narrow, unless the bands are inverted, so it needn't be nearer the real one than the gap without."], "caution": "Some of these results are doubtful; see the notes after them.", "values": {"conductivity_W_per_m_K": null}, "structure": {"cell": {"a": 4.393, "c": 31.47}, "sites": [["Bi", "6c", 0, 0, 0.3982], ["Te", "3a", 0, 0, 0], ["Te", "6c", 0, 0, 0.2141]], "relaxed_in": "r²SCAN+rVV10", "starting_structure": "a measured one from the Crystallography Open Database"}, "measured": ["The measured thermal conductivity of the lattice is 1.65 W/(m K), in the basal plane, at 300 K, on a single crystal or an oriented polycrystal (quoted by Witting et al., Research, 2020).", "Defects scatter too, so a real sample's value tends to lie below a perfect crystal's."], "ground_state": {"method": "r²SCAN+rVV10", "program": "dft", "energy_above_hull_meV_per_atom": 0, "magnetic_order": "none"}, "notes_on_the_results": {"notes": ["The conductivity isn't settled at 600 K, since in displacements as large as thermal motion's the cubic forces are 30.1% of the harmonic ones, and we trust this perturbation theory only up to 30%. The fitted force constants give no imaginary phonon.", "The solution itself came to 0.86 W/(m K), as a mean over directions. That and the figures below may be far off, and count as no values. In our tests, crystals that were too anharmonic mostly came out at 0.4 to 0.9 times their measured conductivities, but CuI at 4 times. The force constants were fitted to the forces in 114 randomly displaced supercells, with Born charges found by perturbation theory with r²SCAN.", "By direction, the solution came to 1.10 W/(m K) in the plane of a and b, and 0.40 along c. Across weak bonds the value is the least sure: in three layered crystals, other random supercells moved it by 11 to 24%, and the ratio of the best direction to the worst by up to 37%.", "The heat capacity is 1.18 MJ/(m³ K). In displacements as large as classical thermal motion's, the cubic forces are 30% of the harmonic ones. The strongest bonds set that figure, which says little of a loosely held atom. Over all the modes, most of which carry little heat, the phonons' widths are on average 5.1% of their frequencies, and would be 3.4% without four-phonon scattering. Four-phonon collisions make 15% of the scattering of those that carry the heat.", "Half of the heat is carried by phonons below 26 cm⁻¹, and nine tenths below 85, in a spectrum that reaches 146. Half is carried by free paths of over 12 nm, in modes that hold 1.9% of the heat capacity. Half is carried by phonons that are faster than 1.2 km/s, and half by those that live longer than 9.2 ps. These medians follow whichever modes still carry the heat, so more scattering can raise them. Those figures are of the mean over directions. In the worst one, half of the heat is carried by modes that hold 0.18% of the heat capacity, and the carriers' median speed that way is 0.72 km/s and their median lifetime 23 ps. In the best, those are 1.4%, 0.99 km/s and 8.6 ps.", "By frequency, in steps of 20 cm⁻¹ from zero, the shares of the heat are 39, 34, 13, 3, 4 and 4%, with 3% above 120. By branch, counted from the lowest at each wavevector, the first 6 carry 28, 24, 27, 3, 4 and 2%, and the other 9 together 12%.", "These are the 8 modes with the largest shares of the heat on this mesh of 2,601 wavevectors, each with its number of equivalent wavevectors, its frequency, speed and lifetime, and their joint share: branch 3 at q = (1/17, 0, 1/3), ×6, 15 cm⁻¹, 2.4 km/s, 63 ps, 4.3%; branch 3 at q = (1/17, 0, 0), ×6, 15 cm⁻¹, 2.9 km/s, 33 ps, 4.3%; branch 3 at q = (0, 0, 1/3), ×2, 7 cm⁻¹, 2.0 km/s, 180 ps, 2.4%; branch 2 at q = (0, 1/17, 1/3), ×6, 8 cm⁻¹, 1.3 km/s, 110 ps, 2.4%; branch 2 at q = (1/17, 0, 0), ×6, 9 cm⁻¹, 1.8 km/s, 45 ps, 2.2%; branch 1 at q = (1/17, 0, 0), ×6, 8 cm⁻¹, 1.7 km/s, 45 ps, 2.0%; branch 1 at q = (0, 1/17, 1/3), ×6, 7 cm⁻¹, 1.0 km/s, 120 ps, 1.5%; branch 3 at q = (0, 1/17, 1/3), ×6, 19 cm⁻¹, 2.6 km/s, 18 ps, 1.5%. The modes nearest Γ also stand for the longer waves that the mesh misses, so their shares, and those of the lowest frequencies, depend on the mesh.", "It would be 18% higher without four-phonon scattering, the same with one isotope of each element, and 1% lower by relaxation times, which treat every collision as resisting the flow. Tunnelling between modes gives 13% of it, or 0.12 W/(m K), which is left out of the shares of the heat above. Tunnelling isn't calculated again for any figure in grains, with one isotope or without four-phonon scattering. Our own correction for the longest sound waves, which phono3py's mesh samples poorly, gives 8% of the conductivity. In grains of 100 nm, whose walls scatter every phonon, it is 0.70 W/(m K), or 81% as much.", "At 600 K its phonons are strongly damped. Heat then also shifts their frequencies, which is left out, and can change the value by a third or more.", "A separate calculation of its harmonic spectrum, by frozen waves, found no imaginary mode at its own wavevectors.", "The remaining notes are on the crystal's structure and ground state.", "Learned potentials relaxed some other structures of this formula and put them higher, and DFT didn't calculate them, so one may still be lower."]}, "run_times": {"this_property": ["Drawing of randomly displaced supercells: 1 s on 4 vCPUs (AMD EPYC).", "r²SCAN+rVV10 single point, 72 runs: from 15 s (25 atoms, 12 k-points) to 56 s (30 atoms, 2×2×2 k-mesh) on 16 vCPUs, summing to 32 min.", "r²SCAN+rVV10 single point, 46 runs: from 41 s (20 atoms, 2×2×2 k-mesh) to 2.5 min (25 atoms, 8 k-points) on 4 vCPUs (AMD EPYC), summing to 59 min.", "r²SCAN DFPT permittivity and Born charges with their ground state (5 atoms, 338 k-points, 4,096-point k-mesh for the field's response in a reduced basis): 35 min on 32 vCPUs (Intel Xeon).", "phono3py and FourPhonon, phonon Boltzmann transport with three-phonon scattering and randomly sampled four-phonon processes, after a fit of force constants to given forces (5 atoms, 2,601 three-phonon q-points): 3.6 min on 16 vCPUs (Intel Xeon).", "Together these used 32 vCPU-hours."]}}